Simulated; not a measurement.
{"formula": "AgZnAsO4", "space_group": "I-4", "property": "electronic permittivity and Born charges", "method": {"name": "HSE06 perturbation theory, with the ions held, on the structure from r²SCAN", "program": "dft", "known_error": "In our tests of HSE06 on 19 crystals without moments, the electronic permittivity was typically 2% from the measured one, and at worst 35% too low."}, "notes": ["The indices and the reflectance, at normal incidence, hold well below the gap and above the vibrations, and the polarisability is by Clausius and Mossotti's relation. A single permittivity is a mean over directions, and the single index and the reflectance follow from the mean electronic permittivity. The principal indices are listed lowest first, and the birefringence is their spread.", "Tensors have x along a and y in the plane of a and b, and a Born tensor is that of the atom at its site's listed position, with a row for each direction of the field.", "The structure's stability wasn't tested in HSE06.", "The remaining notes are on the crystal's structure and ground state.", "r²SCAN puts Cu's and Ag's filled d levels too high, so such a compound's gap is typically 0.8 to 1.5 eV too narrow, and can close."], "caution": "Some of these results are doubtful; see the notes after them.", "values": {"electronic_permittivity": 3.16, "refractive_index": 1.78, "principal_refractive_indices": [1.742, 1.794, 1.794], "birefringence": 0.052, "reflectance_below_the_gap": 0.078, "electronic_polarisability_Å3_per_formula_unit": 10.2, "electronic_permittivity_tensor": [[3.22, 0, 0], [0, 3.22, 0], [0, 0, 3.03]], "born_charges_e": [{"site": "Ag", "mean": 1.34, "tensor": [[1.51, 0.05, 0], [-0.05, 1.51, 0], [0, 0, 0.98]]}, {"site": "Zn", "mean": 2.21, "tensor": [[2.11, 0.27, 0], [-0.27, 2.11, 0], [0, 0, 2.4]]}, {"site": "As", "mean": 3.46, "tensor": [[3.59, -0.39, 0], [0.39, 3.59, 0], [0, 0, 3.21]]}, {"site": "O", "mean": -1.75, "tensor": [[-1.52, -0.36, -0.01], [-0.4, -2.09, 0.61], [0.01, 0.58, -1.65]]}]}, "structure": {"cell": {"a": 5.048, "c": 8.002}, "sites": [["Ag", "2a", 0, 0, 0], ["Zn", "2c", 0, 0.5, 0.25], ["As", "2b", 0, 0, 0.5], ["O", "8g", 0.1661, 0.2216, 0.3805]], "relaxed_in": "r²SCAN", "starting_structure": "a calculated one from the Alexandria database"}, "ground_state": {"method": "r²SCAN", "program": "dft", "energy_above_hull_meV_per_atom": 19, "magnetic_order": "none"}, "notes_on_the_results": {"notes": ["Where the gap without exact exchange is narrow or closed, as it is here, HSE06's electronic permittivity can be far off."]}, "run_times": {"this_property": ["HSE06 single point (7 atoms, 4×4×4 k-mesh): 12 s on 16 vCPUs (AMD EPYC).", "HSE06 DFPT permittivity and Born charges with their ground state (7 atoms, 4×4×4 k-mesh, further k-points of its own for the field's response): 25 s on 16 vCPUs (AMD EPYC).", "Together these used 9.9 vCPU-minutes."]}}